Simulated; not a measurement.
{"conductor": "Mo (bcc)", "boundary": "Σ19 (116)[1-10] symmetric tilt boundary", "disorientation_deg": 26.5, "guest": "Sn", "series": ["The resistance that guests add to the Σ19 (116)[1-10] symmetric tilt boundary of Mo (bcc)", "The resistance that Sn adds to conductors' grain boundaries"], "method": "Landauer transmission at zero bias between two semi-infinite perfect crystals, from plane-wave PAW DFT in our DFT code, in r²SCAN, PBEsol and LAK (the meta-GGA of Lebeda, Aschebrock and Kümmel), all on one structure. The junction's potential comes from a slab of 97 atoms, with about 15 Å or more of each crystal, k-points that span 38 Å or more, a Gaussian smearing of 0.1 eV and no search for lower electronic states. Each crystal's potential comes from a bulk run of its own. The plane waves fade out smoothly around 450 eV in r²SCAN, 300 eV in PBEsol and 570 eV in LAK. The conductance per area, G, is averaged over the electrons' energies at 300 K, with the atoms at rest, and is summed over 765 inequivalent k-points in r²SCAN, which the program refined. With G₁ and G₂ the perfect crystals' ballistic conductances, the specific resistance is 1/G − (1/G₁ + 1/G₂)/2, a formula that takes the arriving electrons' directions to be randomised. 1 fΩ m² is 10⁻¹⁵ Ω m². Those sizes and methods are of the cell with 3.27 guests per nm². The clean boundary has the same cutoffs, in its own repeat.", "structure_found_by": "The clean boundary is flat, ordered and at 0 K. 2,052 trials on interatomic potentials, ranked by the learned potential PET-MAD, proposed its forms. r²SCAN relaxed the best in a periodic bicrystal, whose boundaries are about 14 Å apart, and this is the lowest that ended soundly, or the simplest that ties with it. It was then set between two perfect crystals at r²SCAN's lattice, which were held at the offset of that bicrystal's grains, and r²SCAN relaxed the 20 Å between them again, in a slab with about 7 Å or more of each. At 1.63 guests per nm², a learned potential proposed the guest's sites, r²SCAN relaxed 7 of them, and the lowest sound one was taken. Each denser cell starts from that site in a smaller repeat, with no new search, so it needn't be the lowest form at its coverage, and whether it would form wasn't calculated. Every cell was relaxed as a bicrystal with guests at one of its two boundaries, whose grains could part and slide, and then between perfect crystals as the clean one was. The guests are an ordered array, and not a random one. The dilute guest had no moment over 0.1 μB, so no cell has spin.", "tests": "On 15 ordered grain boundaries in 11 conductors, 25 Å of each crystal in the slab changed the resistance by at most 0.5%. Relaxing a region about 10 Å thicker around each of those boundaries changed its resistance by at most 2%. As a second code, SIESTA with TBtrans repeated 200 of our smaller ordered boundaries in PBEsol, on the same structures and by the same formula. Of those, 95 had a guest, and 183 were drawn at random. It gave no result on 2 more. Our DFT code's whole resistance differed from SIESTA's by a median 1.3%, and by at most 20%. In seven null tests, in which the guest was the host's own atom in a shaken supercell, the resistance came within 1.5% of the clean boundary's, and our margin for a real change is twice that. Without the refined run, what the guests add in the main method moved by a median 0.2% of the clean boundary's resistance, and by at most 3%, in 51 cells of 19 cases. A null test at copper's coherent twin was then 3.6% off, so without that run the margin is 7% at a boundary that reflects under a tenth.", "lab_check": "We found no usable measurement of what a known amount of an impurity adds to a boundary's resistance. On elemental metals' clean boundaries this method missed its lab check, as in earlier studies, since real polycrystals resisted up to several times as much.", "the_dilute_site": {"about": "In r²SCAN, PBEsol and RPBE, on r²SCAN's structures, scaled to each method's lattice, at a fixed length and at 0 K. A negative energy favours the boundary over the guest's lowest site in the bulk. In 20 tests, twice the area moved such an energy by about 0.04 eV on average (3 to 6% of the mean size), and by 0.2 eV at most. The lab check above isn't of these energies.", "sort": "in place of Mo", "distance_from_the_boundary's_plane_A": 0.62, "segregation_energy_eV": {"r²SCAN": -1.16, "PBEsol": -1.18, "RPBE": -1.16}}, "by_coverage": [{"guests_per_nm2": 1.63, "guests'_spacing_along_their_rows_and_between_those_A": [8.2, 7.5], "doubts": ["Some of these results are doubtful; see the notes after them."], "results": {"r²SCAN": {"specific_resistance_fOhm_m2": 0.885, "conductance_per_fOhm_m2": 0.5897, "perfect_crystal's_ballistic_conductance_per_fOhm_m2": 1.23, "percent_of_channels_reflected": 52.2, "program's_estimate_of_the_k_sum's_error_in_the_conductance_percent": 0.9}, "PBEsol": {"specific_resistance_fOhm_m2": 0.863, "conductance_per_fOhm_m2": 0.6061, "perfect_crystal's_ballistic_conductance_per_fOhm_m2": 1.27, "percent_of_channels_reflected": 52.3, "program's_estimate_of_the_k_sum's_error_in_the_conductance_percent": 0.9}, "LAK": {"specific_resistance_fOhm_m2": 0.919, "conductance_per_fOhm_m2": 0.5684, "perfect_crystal's_ballistic_conductance_per_fOhm_m2": 1.19, "percent_of_channels_reflected": 52.2, "program's_estimate_of_the_k_sum's_error_in_the_conductance_percent": 0.8}}, "clean_boundary's_specific_resistance_fOhm_m2": {"r²SCAN": 0.851, "PBEsol": 0.82, "LAK": 0.897}, "added_resistance_fOhm_m2": {"r²SCAN": 0.034, "PBEsol": 0.043, "LAK": 0.022}, "added_as_percent_of_the_clean": {"r²SCAN": 4, "PBEsol": 5, "LAK": 2}, "agreement": "The change is within our margin of 3% in some of the methods.", "in_r²SCAN": {"guest's_neighbours_within_1.25_times_its_shortest_bonds_A": {"Mo": [2.74, 2.88, 2.89, 3.04, 3.04, 3.05, 3.05, 3.22, 3.22, 3.22, 3.34, 3.34]}, "widening_over_the_clean_boundary_A": 0.05, "grains'_slide_from_the_start_A": 0.08, "largest_change_in_a_distance_under_3.5_A_from_the_start_A": 0.04, "guest's_Bader_charge_e": -0.12}, "notes_on_the_results": {"doubts": ["In r²SCAN and PBEsol and LAK this cell or the clean one lacks the second, refined self-consistent run, so their difference is less sure."]}}, {"guests_per_nm2": 3.27, "guests'_spacing_along_their_rows_and_between_those_A": [4.5, 6.9], "doubts": ["Some of these results are doubtful; see the notes after them."], "results": {"r²SCAN": {"specific_resistance_fOhm_m2": 1.09, "conductance_per_fOhm_m2": 0.5285, "perfect_crystal's_ballistic_conductance_per_fOhm_m2": 1.24, "percent_of_channels_reflected": 57.4, "program's_estimate_of_the_k_sum's_error_in_the_conductance_percent": 0.8}, "PBEsol": {"specific_resistance_fOhm_m2": 1.04, "conductance_per_fOhm_m2": 0.5481, "perfect_crystal's_ballistic_conductance_per_fOhm_m2": 1.27, "percent_of_channels_reflected": 57.0, "program's_estimate_of_the_k_sum's_error_in_the_conductance_percent": 0.8}, "LAK": {"specific_resistance_fOhm_m2": 1.15, "conductance_per_fOhm_m2": 0.5044, "perfect_crystal's_ballistic_conductance_per_fOhm_m2": 1.2, "percent_of_channels_reflected": 57.8, "program's_estimate_of_the_k_sum's_error_in_the_conductance_percent": 0.8}}, "clean_boundary's_specific_resistance_fOhm_m2": {"r²SCAN": 0.851, "PBEsol": 0.82, "LAK": 0.897}, "added_resistance_fOhm_m2": {"r²SCAN": 0.235, "PBEsol": 0.22, "LAK": 0.25}, "added_as_percent_of_the_clean": {"r²SCAN": 28, "PBEsol": 27, "LAK": 28}, "agreement": "All 3 methods with a value have it raise the resistance, by 27% to 28%.", "in_r²SCAN": {"guest's_neighbours_within_1.25_times_its_shortest_bonds_A": {"Mo": [2.72, 2.85, 2.86, 3.0, 3.0, 3.03, 3.03, 3.07, 3.22, 3.22, 3.31, 3.31]}, "widening_over_the_clean_boundary_A": 0.1, "grains'_slide_from_the_start_A": 0.38, "largest_change_in_a_distance_under_3.5_A_from_the_start_A": 0.2, "guest's_Bader_charge_e": -0.19}, "notes_on_the_results": {"doubts": ["From its start at the searched site the grains slid by 0.4 Å, and neighbours' distances changed by up to 0.2 Å. So the boundary has changed its form, and the added resistance includes that.", "In r²SCAN and PBEsol and LAK this cell or the clean one lacks the second, refined self-consistent run, so their difference is less sure."]}}], "the_boundary": {"about": "In r²SCAN, for the clean boundary in the periodic bicrystal. A bond joins atoms within 3.8 Å. An atom is disturbed if its neighbours lie, as a root mean square, over a tenth of the shortest bond from their places in either grain.", "lattice_constants_A": [3.151, 3.151, 3.151], "energy_J_m2": 2.155, "excess_volume_A3_per_A2": 0.3, "repeat's_area_A2": 30.6, "the_boundary's_plane_is": "no mirror or glide plane", "disturbed_atoms_per_nm2": 32.7, "net_bonds_missing_per_nm2": 13.1, "shortest_distances_A": {"bicrystal": {"Mo–Mo": 2.55}, "bulk": {"Mo–Mo": 2.73}}}, "structure_at_3.27_guests_per_nm2": {"guest's_place_among_the_atoms_between_counted_from_0": 21, "repeat_in_the_plane_A": [[4.4559, 0.0, 0.0], [0.0, 6.867, 0.0]], "lower_crystal": {"fills_the_heights_below_A": 4.003, "vectors_A": [[-4.4559, 0.0, 0.0], [0.0, -6.867, 0.0], [2.2279, 2.1685, 0.5111]], "atoms_A": [["Mo", 3.343, 3.534, 6.814]]}, "atoms_between_A": [["Mo", 1.115, 6.426, 4.26], ["Mo", 3.343, 1.727, 4.768], ["Mo", 1.115, 3.895, 5.282], ["Mo", 3.343, 6.067, 5.79], ["Mo", 1.115, 1.363, 6.304], ["Mo", 3.343, 3.528, 6.818], ["Mo", 1.115, 5.702, 7.32], ["Mo", 3.343, 0.994, 7.855], ["Mo", 1.115, 3.165, 8.352], ["Mo", 3.343, 5.341, 8.834], ["Mo", 1.115, 0.64, 9.384], ["Mo", 3.343, 2.8, 9.894], ["Mo", 1.115, 5.002, 10.335], ["Mo", 3.343, 0.287, 10.965], ["Mo", 1.116, 2.398, 11.422], ["Mo", 3.343, 4.648, 11.797], ["Mo", 1.116, 6.825, 12.542], ["Mo", 3.344, 2.123, 13.025], ["Mo", 1.116, 4.245, 13.193], ["Mo", 3.344, 4.234, 14.589], ["Mo", 1.116, 2.095, 14.719], ["Sn", 3.344, 0.06, 14.992], ["Mo", 1.116, 4.831, 16.002], ["Mo", 3.344, 2.547, 16.404], ["Mo", 1.116, 0.45, 16.963], ["Mo", 3.344, 5.13, 17.48], ["Mo", 1.116, 2.952, 17.932], ["Mo", 3.344, 0.779, 18.45], ["Mo", 1.116, 5.484, 18.999], ["Mo", 3.344, 3.322, 19.47], ["Mo", 1.116, 1.152, 20.008], ["Mo", 3.344, 5.841, 20.511], ["Mo", 1.116, 3.67, 21.007], ["Mo", 3.344, 1.498, 21.517], ["Mo", 1.116, 6.204, 22.046], ["Mo", 3.344, 4.033, 22.548], ["Mo", 1.116, 1.87, 23.071], ["Mo", 3.344, 6.567, 23.576], ["Mo", 1.116, 4.392, 24.082]], "upper_crystal": {"fills_the_heights_above_A": 24.341, "vectors_A": [[4.4559, 0.0, 0.0], [0.0, 6.867, 0.0], [-2.2279, -2.1685, 0.5111]], "atoms_A": [["Mo", 1.116, 3.668, 21.019]]}}, "run_times": ["r²SCAN relaxation between two leads, in our DFT code (67 atoms): 13 s on one H200.", "r²SCAN relaxation of a bicrystal and its third vector, in our DFT code, 2 runs (108 atoms): 139 to 145 s each on 32 vCPUs (AMD EPYC, Intel Xeon).", "r²SCAN relaxation between two leads, in our DFT code, 2 runs (67 to 134 atoms): 109 to 272 s each on 32 vCPUs (AMD EPYC, Intel Xeon).", "r²SCAN transmission in our DFT code, 3 runs (97 to 194 atoms): 1,102 to 11,467 s each on 32 vCPUs (AMD EPYC, Intel Xeon).", "PBEsol transmission in our DFT code, 2 runs (97 to 194 atoms): 1,199 to 2,888 s each on 32 vCPUs (AMD EPYC, Intel Xeon).", "LAK transmission in our DFT code, 3 runs (97 to 194 atoms): 2,414 to 7,049 s each on 32 vCPUs (AMD EPYC, Intel Xeon).", "PBEsol transmission in our DFT code (97 atoms): 62 s on one H100.", "r²SCAN relaxation of a bicrystal and its third vector, in our DFT code, 2 runs (54 atoms): 66 to 107 s each on 16 vCPUs (AMD EPYC)."]}